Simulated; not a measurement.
{"formula": "AgGa2Al9", "space_group": "P4/mmm", "property": "plasma frequency and Fermi velocity", "method": {"name": "r²SCAN", "program": "The DFT code and BoltzTraP2 26.3.1", "known_error": "In our tests on 28 metals, its plasma frequencies missed the measured ones by 13% in the median and were mostly too high, most of all in the magnets Fe and FeSn, at 1.7 and 2.6 times the measured."}, "notes": ["BoltzTraP2 interpolated the bands from 4370 irreducible k-points. The sums over the Fermi surface are at 300 K, without spin–orbit coupling. The plasma frequency is Drude's, unscreened. All electrons are taken to have one mean free path λ, which isn't calculated. Correlations that make electrons heavier are left out."], "values": {"plasma_frequency_eV": 9.34, "rms_fermi_velocity_1e5_m_per_s": 11.9, "resistivity_times_mean_free_path_1e-16_ohm_m2": 7.16, "lowest_plasma_frequency_eV": 8.37, "highest_plasma_frequency_eV": 9.79, "resistivity_times_mean_free_path_along_best_axis_1e-16_ohm_m2": 6.53, "resistivity_times_mean_free_path_along_worst_axis_1e-16_ohm_m2": 8.87}, "structure": {"cell": {"a": 4.943, "c": 8.222}, "sites": [["Ag", "1a", 0, 0, 0], ["Ga", "2g", 0, 0, 0.3344], ["Al", "1c", 0.5, 0.5, 0], ["Al", "2e", 0, 0.5, 0.5], ["Al", "2h", 0.5, 0.5, 0.3338], ["Al", "4i", 0, 0.5, 0.1688]], "relaxed_in": "r²SCAN", "starting_structure": "a calculated one from the Alexandria database"}, "ground_state": {"method": "r²SCAN", "program": "dft", "energy_above_hull_meV_per_atom": 134, "magnetic_order": "none"}, "notes_on_the_results": {"notes": ["The plasma frequency is 9.79 eV in the ab plane and 8.37 along c, with a root mean square of 9.34. On their own k-mesh, these sums have 0.39 states per eV and atom at the Fermi level.", "The resistivity times λ is 6.53 × 10⁻¹⁶ Ω m² in the ab plane and 8.87 along c, with a harmonic mean of 7.16."]}, "run_times": {"this_property": ["r²SCAN single point with band energies (12 atoms, 216 k-points, bands at 50 k-points): 11 s on 4 vCPUs (AMD EPYC).", "r²SCAN single point with band energies, 12 runs (12 atoms, 216 k-points): from 5 s (bands at 252 k-points) to 25 s (bands at 1,673 k-points) on 16 vCPUs, summing to 2.7 min.", "BoltzTraP2, band interpolation and Boltzmann transport, 5 runs (12 atoms, 9 bands): from 22 s (108 irreducible k-points) to 52 s (1,673 irreducible k-points) on 4 vCPUs (Intel Xeon), summing to 2.5 min.", "BoltzTraP2, band interpolation and Boltzmann transport (12 atoms, 9 bands, 4,370 irreducible k-points): 1.7 min on 32 vCPUs (AMD EPYC).", "Together these used 1.8 vCPU-hours."]}}